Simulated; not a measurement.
{"series": "dissociative adsorption, as the crystal changes (reaction: SiH₃CH₃(g) → SiH₂CH₃* + H*; face: (001)-2×1; cover of the other sites: none; site: the two atoms of one dimer; strain: strained by +1.5% in its plane)", "what_changes": "the crystal", "about": "These values are gathered from the members' own records, and the series may have further members that aren't given here. A pair of members is compared in the methods that have both. The methods disagree on it if two put it in opposite orders, each by more than any stated margin, and it's otherwise too close to tell if one is within that margin. Signs are counted likewise. A percentage is null where the mean size is within the margin. Agreement between methods doesn't show that they're right.", "quantities": [{"quantity": "the barrier from the lowest earlier minimum on the surface to the saddle, in eV", "methods_and_checks": ["Plane-wave PAW DFT on slabs in the DFT code, with no zero-point terms. A learned potential proposed the structures, r²SCAN+rVV10 converged them, and any other method is a single point on those. This sort of step missed our check against measurements. Against 3 measured activation energies of hydrides' and HCl's sticking on Si(001) and Ge(001), with zero-point terms added and the lowest of our mechanisms for each, r²SCAN+rVV10 was off by 0.33 eV on average (98% of their mean size), and too low in each. On the same structures the error was 0.26 eV (77%) in HSE06-D3(BJ), 0.21 eV (62%) in rev-vdW-DF2, 0.19 eV (57%) in RPBE. An apparent activation energy of sticking is only a rough measure of the saddle's energy from the gas. RPBE has no dispersion term, so can put a state that dispersion binds, as it does a large adsorbed molecule, far too high. The methods' agreement is therefore also counted without it."], "members": [{"member": "Ge, at the two atoms of one dimer (bare Ge and bare Ge)", "r²SCAN+rVV10": 0.58, "HSE06-D3(BJ)": 0.7, "rev-vdW-DF2": 0.67, "RPBE": 0.48}, {"member": "Si, at the two atoms of one dimer (bare Si and bare Si)", "r²SCAN+rVV10": 0.28, "HSE06-D3(BJ)": 0.32, "rev-vdW-DF2": 0.36, "RPBE": 0.16}], "agreement": {"margin": 0.03, "all methods but RPBE": {"on_each_member's_sign": {"agree": 2, "disagree": 0}, "on_each_pair's_order": {"agree": 1, "disagree": 0}}, "all methods": {"on_each_member's_sign": {"agree": 2, "disagree": 0}, "on_each_pair's_order": {"agree": 1, "disagree": 0}}, "HSE06-D3(BJ) against r²SCAN+rVV10": {"on_each_member's_sign": {"agree": 2, "disagree": 0}, "on_each_pair's_order": {"agree": 1, "disagree": 0}, "mean_difference": 0.08, "mean_absolute_difference_as_percent_of_the_mean_size": 18.6, "mean_absolute_difference_in_changes_between_members_as_percent_of_their_mean_size": 26.7}, "rev-vdW-DF2 against r²SCAN+rVV10": {"on_each_member's_sign": {"agree": 2, "disagree": 0}, "on_each_pair's_order": {"agree": 1, "disagree": 0}, "mean_difference": 0.085, "mean_absolute_difference_as_percent_of_the_mean_size": 19.8, "mean_absolute_difference_in_changes_between_members_as_percent_of_their_mean_size": 3.3}, "RPBE against r²SCAN+rVV10": {"on_each_member's_sign": {"agree": 2, "disagree": 0}, "on_each_pair's_order": {"agree": 1, "disagree": 0}, "mean_difference": -0.11, "mean_absolute_difference_as_percent_of_the_mean_size": 25.6, "mean_absolute_difference_in_changes_between_members_as_percent_of_their_mean_size": 6.7}}}, {"quantity": "the largest rise on the whole way from the reactants to the products, any desorption included, in eV", "methods_and_checks": ["Plane-wave PAW DFT on slabs in the DFT code, with no zero-point terms. A learned potential proposed the structures, r²SCAN+rVV10 converged them, and any other method is a single point on those. This sort of step missed our check against measurements. Against 3 measured activation energies of hydrides' and HCl's sticking on Si(001) and Ge(001), with zero-point terms added and the lowest of our mechanisms for each, r²SCAN+rVV10 was off by 0.33 eV on average (98% of their mean size), and too low in each. On the same structures the error was 0.26 eV (77%) in HSE06-D3(BJ), 0.21 eV (62%) in rev-vdW-DF2, 0.19 eV (57%) in RPBE. An apparent activation energy of sticking is only a rough measure of the saddle's energy from the gas. RPBE has no dispersion term, so can put a state that dispersion binds, as it does a large adsorbed molecule, far too high. The methods' agreement is therefore also counted without it."], "members": [{"member": "Ge, at the two atoms of one dimer (bare Ge and bare Ge)", "r²SCAN+rVV10": 0.58, "HSE06-D3(BJ)": 0.7, "rev-vdW-DF2": 0.67, "RPBE": 0.73}, {"member": "Si, at the two atoms of one dimer (bare Si and bare Si)", "r²SCAN+rVV10": 0.28, "HSE06-D3(BJ)": 0.32, "rev-vdW-DF2": 0.36, "RPBE": 0.2}], "agreement": {"margin": 0.03, "all methods but RPBE": {"on_each_member's_sign": {"agree": 2, "disagree": 0}, "on_each_pair's_order": {"agree": 1, "disagree": 0}}, "all methods": {"on_each_member's_sign": {"agree": 2, "disagree": 0}, "on_each_pair's_order": {"agree": 1, "disagree": 0}}, "HSE06-D3(BJ) against r²SCAN+rVV10": {"on_each_member's_sign": {"agree": 2, "disagree": 0}, "on_each_pair's_order": {"agree": 1, "disagree": 0}, "mean_difference": 0.08, "mean_absolute_difference_as_percent_of_the_mean_size": 18.6, "mean_absolute_difference_in_changes_between_members_as_percent_of_their_mean_size": 26.7}, "rev-vdW-DF2 against r²SCAN+rVV10": {"on_each_member's_sign": {"agree": 2, "disagree": 0}, "on_each_pair's_order": {"agree": 1, "disagree": 0}, "mean_difference": 0.085, "mean_absolute_difference_as_percent_of_the_mean_size": 19.8, "mean_absolute_difference_in_changes_between_members_as_percent_of_their_mean_size": 3.3}, "RPBE against r²SCAN+rVV10": {"on_each_member's_sign": {"agree": 2, "disagree": 0}, "on_each_pair's_order": {"agree": 1, "disagree": 0}, "mean_difference": 0.035, "mean_absolute_difference_as_percent_of_the_mean_size": 26.7, "mean_absolute_difference_in_changes_between_members_as_percent_of_their_mean_size": 76.7}}}, {"quantity": "the saddle's energy from the gas, in eV", "methods_and_checks": ["Plane-wave PAW DFT on slabs in the DFT code, with no zero-point terms. A learned potential proposed the structures, r²SCAN+rVV10 converged them, and any other method is a single point on those. This sort of step missed our check against measurements. Against 3 measured activation energies of hydrides' and HCl's sticking on Si(001) and Ge(001), with zero-point terms added and the lowest of our mechanisms for each, r²SCAN+rVV10 was off by 0.33 eV on average (98% of their mean size), and too low in each. On the same structures the error was 0.26 eV (77%) in HSE06-D3(BJ), 0.21 eV (62%) in rev-vdW-DF2, 0.19 eV (57%) in RPBE. An apparent activation energy of sticking is only a rough measure of the saddle's energy from the gas. RPBE has no dispersion term, so can put a state that dispersion binds, as it does a large adsorbed molecule, far too high. The methods' agreement is therefore also counted without it."], "members": [{"member": "Ge, at the two atoms of one dimer (bare Ge and bare Ge)", "r²SCAN+rVV10": 0.06, "HSE06-D3(BJ)": 0.06, "rev-vdW-DF2": 0.27, "RPBE": 0.73}, {"member": "Si, at the two atoms of one dimer (bare Si and bare Si)", "r²SCAN+rVV10": -0.35, "HSE06-D3(BJ)": -0.43, "rev-vdW-DF2": -0.24, "RPBE": 0.2}], "agreement": {"margin": 0.03, "all methods but RPBE": {"on_each_member's_sign": {"agree": 2, "disagree": 0}, "on_each_pair's_order": {"agree": 1, "disagree": 0}}, "all methods": {"on_each_member's_sign": {"agree": 1, "disagree": 1}, "on_each_pair's_order": {"agree": 1, "disagree": 0}}, "HSE06-D3(BJ) against r²SCAN+rVV10": {"on_each_member's_sign": {"agree": 2, "disagree": 0}, "on_each_pair's_order": {"agree": 1, "disagree": 0}, "mean_difference": -0.04, "mean_absolute_difference_as_percent_of_the_mean_size": 19.5, "mean_absolute_difference_in_changes_between_members_as_percent_of_their_mean_size": 19.5}, "rev-vdW-DF2 against r²SCAN+rVV10": {"on_each_member's_sign": {"agree": 2, "disagree": 0}, "on_each_pair's_order": {"agree": 1, "disagree": 0}, "mean_difference": 0.16, "mean_absolute_difference_as_percent_of_the_mean_size": 78.0, "mean_absolute_difference_in_changes_between_members_as_percent_of_their_mean_size": 24.4}, "RPBE against r²SCAN+rVV10": {"on_each_member's_sign": {"agree": 1, "disagree": 1}, "on_each_pair's_order": {"agree": 1, "disagree": 0}, "mean_difference": 0.61, "mean_absolute_difference_as_percent_of_the_mean_size": 297.6, "mean_absolute_difference_in_changes_between_members_as_percent_of_their_mean_size": 29.3}}}, {"quantity": "the adsorption energy, in eV", "methods_and_checks": ["Plane-wave PAW DFT on slabs in the DFT code, with no zero-point terms. A learned potential proposed the structures, r²SCAN+rVV10 converged them, and any other method is a single point on those. This sort of step missed our check against measurements. Against 3 measured activation energies of hydrides' and HCl's sticking on Si(001) and Ge(001), with zero-point terms added and the lowest of our mechanisms for each, r²SCAN+rVV10 was off by 0.33 eV on average (98% of their mean size), and too low in each. On the same structures the error was 0.26 eV (77%) in HSE06-D3(BJ), 0.21 eV (62%) in rev-vdW-DF2, 0.19 eV (57%) in RPBE. An apparent activation energy of sticking is only a rough measure of the saddle's energy from the gas. RPBE has no dispersion term, so can put a state that dispersion binds, as it does a large adsorbed molecule, far too high. The methods' agreement is therefore also counted without it."], "members": [{"member": "Ge, at the two atoms of one dimer (bare Ge and bare Ge)", "r²SCAN+rVV10": -0.52, "HSE06-D3(BJ)": -0.64, "rev-vdW-DF2": -0.4, "RPBE": 0.25}, {"member": "Si, at the two atoms of one dimer (bare Si and bare Si)", "r²SCAN+rVV10": -0.64, "HSE06-D3(BJ)": -0.75, "rev-vdW-DF2": -0.6, "RPBE": 0.04}], "agreement": {"margin": 0.03, "all methods but RPBE": {"on_each_member's_sign": {"agree": 2, "disagree": 0}, "on_each_pair's_order": {"agree": 1, "disagree": 0}}, "all methods": {"on_each_member's_sign": {"agree": 0, "disagree": 2}, "on_each_pair's_order": {"agree": 1, "disagree": 0}}, "HSE06-D3(BJ) against r²SCAN+rVV10": {"on_each_member's_sign": {"agree": 2, "disagree": 0}, "on_each_pair's_order": {"agree": 1, "disagree": 0}, "mean_difference": -0.115, "mean_absolute_difference_as_percent_of_the_mean_size": 19.8, "mean_absolute_difference_in_changes_between_members_as_percent_of_their_mean_size": 8.3}, "rev-vdW-DF2 against r²SCAN+rVV10": {"on_each_member's_sign": {"agree": 2, "disagree": 0}, "on_each_pair's_order": {"agree": 1, "disagree": 0}, "mean_difference": 0.08, "mean_absolute_difference_as_percent_of_the_mean_size": 13.8, "mean_absolute_difference_in_changes_between_members_as_percent_of_their_mean_size": 66.7}, "RPBE against r²SCAN+rVV10": {"on_each_member's_sign": {"agree": 0, "disagree": 2}, "on_each_pair's_order": {"agree": 1, "disagree": 0}, "mean_difference": 0.725, "mean_absolute_difference_as_percent_of_the_mean_size": 125.0, "mean_absolute_difference_in_changes_between_members_as_percent_of_their_mean_size": 75.0}}}, {"quantity": "the reaction energy, in eV", "methods_and_checks": ["Plane-wave PAW DFT on slabs in the DFT code, with no zero-point terms. A learned potential proposed the structures, r²SCAN+rVV10 converged them, and any other method is a single point on those. This sort of step missed our check against measurements. Against 3 measured activation energies of hydrides' and HCl's sticking on Si(001) and Ge(001), with zero-point terms added and the lowest of our mechanisms for each, r²SCAN+rVV10 was off by 0.33 eV on average (98% of their mean size), and too low in each. On the same structures the error was 0.26 eV (77%) in HSE06-D3(BJ), 0.21 eV (62%) in rev-vdW-DF2, 0.19 eV (57%) in RPBE. An apparent activation energy of sticking is only a rough measure of the saddle's energy from the gas. RPBE has no dispersion term, so can put a state that dispersion binds, as it does a large adsorbed molecule, far too high. The methods' agreement is therefore also counted without it."], "members": [{"member": "Ge, at the two atoms of one dimer (bare Ge and bare Ge)", "r²SCAN+rVV10": -1.62, "HSE06-D3(BJ)": -1.68, "rev-vdW-DF2": -1.24, "RPBE": -0.81}, {"member": "Si, at the two atoms of one dimer (bare Si and bare Si)", "r²SCAN+rVV10": -2.38, "HSE06-D3(BJ)": -2.44, "rev-vdW-DF2": -2.15, "RPBE": -1.7}], "agreement": {"margin": 0.03, "all methods but RPBE": {"on_each_member's_sign": {"agree": 2, "disagree": 0}, "on_each_pair's_order": {"agree": 1, "disagree": 0}}, "all methods": {"on_each_member's_sign": {"agree": 2, "disagree": 0}, "on_each_pair's_order": {"agree": 1, "disagree": 0}}, "HSE06-D3(BJ) against r²SCAN+rVV10": {"on_each_member's_sign": {"agree": 2, "disagree": 0}, "on_each_pair's_order": {"agree": 1, "disagree": 0}, "mean_difference": -0.06, "mean_absolute_difference_as_percent_of_the_mean_size": 3.0, "mean_absolute_difference_in_changes_between_members_as_percent_of_their_mean_size": 0.0}, "rev-vdW-DF2 against r²SCAN+rVV10": {"on_each_member's_sign": {"agree": 2, "disagree": 0}, "on_each_pair's_order": {"agree": 1, "disagree": 0}, "mean_difference": 0.305, "mean_absolute_difference_as_percent_of_the_mean_size": 15.3, "mean_absolute_difference_in_changes_between_members_as_percent_of_their_mean_size": 19.7}, "RPBE against r²SCAN+rVV10": {"on_each_member's_sign": {"agree": 2, "disagree": 0}, "on_each_pair's_order": {"agree": 1, "disagree": 0}, "mean_difference": 0.745, "mean_absolute_difference_as_percent_of_the_mean_size": 37.2, "mean_absolute_difference_in_changes_between_members_as_percent_of_their_mean_size": 17.1}}}]}